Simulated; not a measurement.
{"formula": "Sr4SbNTe", "space_group": "Cmcm", "property": "dielectric response", "method": {"name": "r²SCAN perturbation theory for the field, and r²SCAN+rVV10 finite displacements for the vibrations, at 0 K", "program": "dft", "known_error": "In our tests against measurements, in r²SCAN, electronic permittivities of main-group and closed-shell compounds were typically 4% too high (65 crystals), and static ones under 20 were 4% off (85, mostly measured at room temperature)."}, "notes": ["In our tests on crystals that have gaps under 1.5 eV and no Pb or Bi, the electronic permittivity was up to 40% off.", "The indices and the reflectance, at normal incidence, hold well below the gap and above the vibrations, and the polarisability is by Clausius and Mossotti's relation. A single permittivity is a mean over directions, and the single index and the reflectance follow from the mean electronic permittivity. The principal indices are listed lowest first, and the birefringence is their spread.", "Tensors have x along a and y in the plane of a and b, and a Born tensor is that of the atom at its site's listed position, with a row for each direction of the field. An element's sites are numbered in the structure's order.", "The listed frequencies are harmonic, at Γ and transverse, with each degenerate set given once. Stability away from Γ wasn't calculated.", "The values leave out spin–orbit coupling.", "The remaining notes are on the crystal's structure and ground state.", "Without spin–orbit coupling, a narrow gap in r²SCAN+rVV10 of a compound of Sb, Te, Hg or Tl can be too wide as well as too narrow."], "caution": "Some of these results are doubtful; see the notes after them.", "values": {"static_permittivity": 18.9, "electronic_permittivity": 6.9, "ionic_permittivity": 12.0, "refractive_index": 2.63, "principal_refractive_indices": [2.57, 2.653, 2.655], "birefringence": 0.085, "reflectance_below_the_gap": 0.201, "electronic_polarisability_Å3_per_formula_unit": 34.3, "static_permittivity_tensor": [[19.1, 0, 0], [0, 18.3, 0], [0, 0, 19.3]], "electronic_permittivity_tensor": [[7.04, 0, 0], [0, 6.6, 0], [0, 0, 7.05]], "born_charges_e": [{"site": "Sr1", "mean": 2.44, "tensor": [[2.1, 0, 0], [0, 2.68, 0], [0, 0, 2.53]]}, {"site": "Sr2", "mean": 2.46, "tensor": [[2.6, 0, 0], [0, 2.59, 0], [0, 0, 2.2]]}, {"site": "Sr3", "mean": 2.32, "tensor": [[2.56, 0.1, 0.04], [0.12, 1.84, 0.11], [0.03, 0.16, 2.56]]}, {"site": "Sb", "mean": -3.02, "tensor": [[-3.03, 0, 0], [0, -2.89, 0], [0, 0, -3.13]]}, {"site": "N", "mean": -4.04, "tensor": [[-4.2, 0, 0], [0, -3.73, 0], [0, 0, -4.2]]}, {"site": "Te", "mean": -2.48, "tensor": [[-2.59, 0, 0], [0, -2.33, 0], [0, 0, -2.53]]}], "infrared_active_frequencies_cm-1": [51, 60, 77, 78, 81, 81, 86, 95, 97, 112, 116, 125, 126, 144, 158, 164, 164, 224, 268, 319, 321], "permittivity_that_each_adds": [0.04, 0.05, 1.3, 1.43, 0.17, 0.7, 0.0, 1.44, 1.42, 0.1, 2.01, 0.04, 0.01, 0.16, 0.01, 0.12, 0.13, 0.0, 0.91, 0.99, 0.98], "other_optical_frequencies_cm-1": [60, 70, 70, 77, 85, 86, 88, 90, 93, 93, 93, 107, 121, 131, 135, 263, 436, 438], "highest_polar_longitudinal_frequency_cm-1": 387}, "structure": {"cell": {"a": 7.178, "b": 16.815, "c": 7.179}, "sites": [["Sr", "4c", 0, 0.0883, 0.25], ["Sr", "4c", 0, 0.4061, 0.25], ["Sr", "8d", 0.25, 0.25, 0], ["Sb", "4c", 0, 0.89, 0.25], ["N", "4c", 0, 0.253, 0.25], ["Te", "4c", 0, 0.6083, 0.25]], "relaxed_in": "r²SCAN+rVV10", "starting_structure": "a calculated one from the Alexandria database"}, "ground_state": {"method": "r²SCAN+rVV10", "program": "dft", "energy_above_hull_meV_per_atom": 26, "magnetic_order": "none"}, "notes_on_the_results": {"notes": ["The least direct gap is only 0.84 eV in r²SCAN+rVV10, whose gaps are usually too narrow, so the electronic permittivity and the figures that grow with it may be too large. In our tests r²SCAN's ε∞ was 7% above measurement in GaAs, but 29% in Cu₂O, whose band edge has d states.", "Of the 12.0 that the ions add to the mean permittivity, 2.01 comes from the vibration at 116 cm⁻¹ (kinetic energy 45% Sb, 42% Sr and 12% Te), 1.44 from that at 95 cm⁻¹ (63% Sr, 26% Sb and 10% Te) and 1.43 from that at 78 cm⁻¹ (66% Sr and 32% Te). The lowest vibration that adds 0.1 or more is at 77 cm⁻¹ (59% Sr and 41% Te), and adds 1.30. The polar vibrations' mean frequency, weighted by what each adds and taken over inverse squares, is 104 cm⁻¹.", "The lowest optical vibration's kinetic energy is 96% Sr, and the highest one's 100% N.", "The structure's symmetry forbids piezoelectricity."]}, "run_times": {"this_property": ["r²SCAN+rVV10 finite-difference Γ-point phonons with their ground state (14 atoms, 75 k-points): 3.3 min on 16 vCPUs (AMD EPYC).", "r²SCAN DFPT permittivity and Born charges with their ground state (14 atoms, 75 k-points, 6×6×6 k-mesh for the density and further k-points of its own for the field's response): 2.5 min on 16 vCPUs (AMD EPYC).", "Together these used 93 vCPU-minutes."]}}